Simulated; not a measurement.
{"formula": "La3Mg4Al2", "space_group": "C2/m", "property": "orbital make-up of the electronic states", "method": {"name": "r²SCAN, with Löwdin's projections of the states", "program": "our DFT code", "known_error": "In our tests on 61 crystals, our DFT code and VASP agreed within 0.05 eV on a centre and 1 point on a share nine times in ten, but another choice of orbitals often changes a share by 10 to 60% of itself, and typically moves a centre by 0.1 eV, or by 0.3 for an early metal's d and 0.7 for a metal's p."}, "notes": ["Our DFT code projects the states on free atoms' orbitals, made orthogonal by Löwdin's method, and our own script averages over energy, so counts and shares are approximate.", "A shell's centre is the mean energy of the middle 80% of its filled states, over all its element's atoms, and its marks are the means around their 10% and 90% points. Its count includes its share of the bonds, so a formally empty shell has one too.", "Energies are from the Fermi level, and states are counted down to −12 eV, or −17 for La 5d and Al 3p. A shell may have gaps between its marks, so its centre is a mean and needn't be a level. Weight in a distant band can pull a mark far out, and the centre too.", "Densities of states are of both spins, and are converged to about 5%, except beside narrow peaks and in dips. Those at the Fermi level are averaged over about 0.1 eV, so beside a steep edge they take in its tail.", "The rest of the states lies in shells that aren't named, such as most elements' outer s, or in no orbital, as between the atoms. Most metals' empty p shells aren't projected on, so their neighbours' counts and shares take in part of that weight.", "The d shell of La is wide enough to take in part of the neighbours' states, so its weight in the filled states and at the Fermi level can be too high.", "The f shell of La is empty in the free atom, so its count is mixed in from other states, and its weight in the filled states and at the Fermi level depends much on the projection."], "structure": {"cell": {"a": 11.333, "b": 4.86, "c": 9.925, "beta": 115.12}, "sites": [["La", "2a", 0, 0, 0], ["La", "4i", 0.486, 0, 0.7017], ["Mg", "4i", 0.1426, 0, 0.5545], ["Mg", "4i", 0.2595, 0, 0.8903], ["Al", "4i", 0.2344, 0, 0.3234]], "relaxed_in": "r²SCAN", "starting_structure": "a calculated one from the Alexandria database"}, "values": {"filled_shells": {"La 5d": {"electrons_per_atom": 2.6, "centre_eV": -1.27, "lower_mark_eV": -3.8, "upper_mark_eV": -0.2}, "La 4f": {"electrons_per_atom": 0.1, "centre_eV": -0.83, "lower_mark_eV": -2.5, "upper_mark_eV": -0.1}, "Al 3p": {"electrons_per_atom": 2.8, "centre_eV": -1.58, "lower_mark_eV": -3.7, "upper_mark_eV": -0.3}}, "states_at_the_fermi_level_per_eV_per_atom": 0.71, "mean_states_per_eV_per_atom_in_ranges_from_the_fermi_level": {"−1.5 to 0 eV": 0.79, "−0.3 to 0 eV": 0.81, "0 to 0.3 eV": 0.8, "0 to 1.5 eV": 0.71}, "shares_at_the_fermi_level_percent": {"La 5d": 58, "Al 3p": 18, "La 4f": 4, "the rest": 20}, "states_at_the_fermi_level_per_eV_per_atom_of_its_element": {"La 5d": 1.23, "La 4f": 0.096, "Al 3p": 0.59}}, "ground_state": {"method": "r²SCAN", "program": "our DFT code", "energy_above_hull_meV_per_atom": 102, "magnetic_order": "none"}, "notes_on_the_results": {"notes": ["Within 1.5 eV of the Fermi level the density of states, per eV and atom and averaged over about 0.1 eV, is highest (1.20) at the upper end of that range. Within 1.5 eV of the Fermi level it is lowest (0.47) at +0.65 eV."]}, "run_times": {"this_property": ["Our DFT code, r²SCAN single point with density of states (9 atoms, 8×8×8 k-mesh, 16×16×16 k-mesh for the density of states): 97 s on 16 vCPUs (AMD EPYC)."]}}